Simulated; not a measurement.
{"formula": "CaMoSbO6", "space_group": "C2/c", "property": "electric field gradients and quadrupole couplings", "method": {"name": "r²SCAN+U (U = 2.7 eV on Mo)", "program": "dft", "known_error": "In our tests on 74 crystals, none a known magnet or with a U, 83 quadrupole couplings lay typically 10% from the measured ones, but small ones can be far off, and in four salts with nearly degenerate d orbitals Fe's Mössbauer splittings were mostly 1.6 to 3 times too large."}, "notes": ["The gradients are for atoms at rest. Vzz is the tensor's principal value of largest size. A coupling is the size of eQVzz/h, for the isotope's tabulated quadrupole moment Q (Stone, IAEA, INDC(NDS)-0833, 2021). A site's number counts its element's sites in the structure's order.", "Spin–orbit coupling is left out, which can move the gradients at and beside Sb. In our tests it moved some heavy elements' by next to nothing, and Bi's in Bi₂Se₃ by over half.", "The gradients are those of the magnetic state, whose order, uneven filling of the orbitals or slight distortion can give a site a gradient or an asymmetry that the structure's symmetry forbids. Where it makes a site's atoms differ, the largest is given. An NQR line leaves out the hyperfine field of that order, which would split it.", "The remaining notes are on the crystal's structure and ground state.", "The gap in r²SCAN+U may be too narrow, but a U on Mo or W can also open a gap in a crystal that is really a metal.", "r²SCAN+U can choose the wrong magnetic order, or give one to a crystal that really has none.", "A U can give moments to a compound with one d electron that really has none, as it does the metal SrVO₃, and VO₂, whose ions really pair.", "With a U, an order of the d orbitals can distort a crystal far more than it really does."], "caution": "Some of these results are doubtful; see the notes after them.", "structure": {"cell": {"a": 5.164, "b": 9.353, "c": 9.93, "beta": 91.25}, "sites": [["Ca", "4a", 0, 0, 0], ["Mo", "4e", 0, 0.3372, 0.25], ["Sb", "4e", 0, 0.6599, 0.25], ["O", "8f", 0.1274, 0.4955, 0.1408], ["O", "8f", 0.1843, 0.1799, 0.141], ["O", "8f", 0.1903, 0.1902, 0.6434]], "relaxed_in": "r²SCAN+U (U = 2.7 eV on Mo)", "starting_structure": "a calculated one from the Alexandria database"}, "values": {"sites": {"Ca": {"Vzz_1e21_V_per_m2": 2.01, "asymmetry": 0.73, "isotope": "43Ca", "quadrupole_coupling_size_MHz": 1.98, "highest_NQR_line_MHz": 0.4}, "Mo": {"Vzz_1e21_V_per_m2": 7.66, "asymmetry": 0.38, "isotope": "95Mo", "quadrupole_coupling_size_MHz": 4.08, "highest_NQR_line_MHz": 1.19}, "Sb": {"Vzz_1e21_V_per_m2": -12.9, "asymmetry": 0.45, "Vzz_axis": "towards a neighbouring O", "isotope": "121Sb", "quadrupole_coupling_size_MHz": 170, "highest_NQR_line_MHz": 49.1}, "O1": {"Vzz_1e21_V_per_m2": 4.95, "asymmetry": 0.55, "isotope": "17O", "quadrupole_coupling_size_MHz": 3.06, "highest_NQR_line_MHz": 0.872}, "O2": {"Vzz_1e21_V_per_m2": 7.66, "asymmetry": 0.91, "isotope": "17O", "quadrupole_coupling_size_MHz": 4.74, "highest_NQR_line_MHz": 1.27}, "O3": {"Vzz_1e21_V_per_m2": 4.41, "asymmetry": 0.71, "isotope": "17O", "quadrupole_coupling_size_MHz": 2.73, "highest_NQR_line_MHz": 0.758}}}, "ground_state": {"method": "r²SCAN+U", "program": "dft", "energy_above_hull_meV_per_atom": 101, "magnetic_order": "antiferromagnetic"}, "notes_on_the_results": {"notes": ["By Löwdin's projections, Sb's p orbital along the axis of Vzz holds 0.59 electrons, and the two across it 0.58 each on average. These counts move charge from anions to cations, so they compare only between sites with like neighbours, and to about 0.03 electron. In our tests an imbalance of under 0.2 electron followed the gradient poorly.", "Where the asymmetry is near 1, Vzz's sign and axis say little.", "The remaining notes are on the crystal's structure and ground state.", "The crystal's relaxation began in space group P-31c with 18 atoms in the primitive cell, and didn't keep that symmetry.", "The electrons with a U may settle in several states, and this is the lowest that a search found in this cell."]}, "run_times": {"this_property": ["r²SCAN+U single point with electric field gradients (36 atoms, 96 k-points, spin-polarised): 67 s on 16 vCPUs (AMD EPYC).", "r²SCAN+U single point (36 atoms, 96 k-points, spin-polarised): 79 s on 16 vCPUs (AMD EPYC).", "Together these used 39 vCPU-minutes."]}}